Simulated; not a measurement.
{"formula": "Li3BO3", "space_group": "P2_1/c", "property": "the electronic and static permittivities, Born charges and optical vibrations at Γ", "method": {"name": "the dielectric response, starting from the crystal as relaxed in r²SCAN+D3", "program": "our DFT code", "run_in": "r²SCAN+D3", "as_run": ["Our DFT code calculated the response to a field and the vibrations at Γ by perturbation theory in r²SCAN+D3, for the relaxed crystal."], "by_quantity": ["birefringence: r²SCAN+D3, of the electrons alone, at long wavelengths; in size", "refractive index: r²SCAN+D3, of the electrons alone, at long wavelengths"], "in_general": "Perturbation theory gives the electronic permittivity and, except in most magnets, the Born charges. Where it can't take the ground state's functional, another stands in. Harmonic vibrations give the ions' part. Against measurements, r²SCAN's electronic permittivity was typically 5% off (HSE06's 2%), at worst 31% high or 66% low, and the top frequency 3%. Across 120 crystals, r²SCAN's static permittivity was typically 4% off below 20, and 21% above. Our DFT code gives the electrons' response and force constants. A repeat uses VASP. Our own scripts take slopes where runs give only forces or Berry phases, impose symmetry and sum rules, find the modes, and apply Gonze and Lee's formulas."}, "notes": ["Our DFT code calculated the response to a field and the vibrations at Γ by perturbation theory in r²SCAN+D3, for the relaxed crystal."], "structure": {"cell": {"a": 3.205, "b": 9.096, "c": 8.22, "beta": 100.73}, "sites": [["Li", "4e", 0.0081, 0.2333, 0.483], ["Li", "4e", 0.2234, 0.0232, 0.888], ["Li", "4e", 0.4086, 0.5725, 0.8671], ["B", "4e", 0.3025, 0.1862, 0.2462], ["O", "4e", 0.133, 0.1733, 0.7222], ["O", "4e", 0.274, 0.0934, 0.1116], ["O", "4e", 0.4746, 0.1374, 0.4023]], "relaxed_in": "r²SCAN+D3", "starting_structure": "a measured one from the Crystallography Open Database"}, "values": {"electronic_permittivity": 2.55, "static_permittivity": 6.5, "refractive_index": 1.596, "birefringence": 0.067, "lowest_optical_vibration_at_Γ_in_cm⁻¹": 118, "highest_vibration_at_Γ_without_the_longitudinal_shift_in_cm⁻¹": 1398, "highest_vibration_at_Γ_with_the_longitudinal_shift_in_cm⁻¹": 1417}, "notes_on_the_results": {"notes": ["Electronic permittivity ε∞, with the ions held: 2.56 along b, and from 2.44 to 2.65 in the plane of a and c, with a mean of 2.55. Well below the gap and above the vibrations, the mean gives a refractive index of 1.596, and the birefringence is 0.067.", "Born charges in e, as means over directions, with their range over an element's sites: Li +0.98 to +1.05, B +1.90, O −1.66 to −1.63.", "Static permittivity, with the ions free and the cell held: 5.96 along b, and from 5.14 to 8.25 in the plane of a and c, with a mean of 6.45. Of the 3.91 that the ions add to the mean, 0.48 comes from the vibration at 406 cm⁻¹ (kinetic energy 82% Li and 14% O), 0.47 from that at 207 cm⁻¹ (58% O and 41% Li) and 0.37 from that at 559 cm⁻¹ (84% Li and 16% O). The polar vibrations' mean frequency, weighted by what each adds and taken over inverse squares, is 355 cm⁻¹. That leaves out those under 207 cm⁻¹, which together add only 0.08.", "Optical vibrations at Γ, without the longitudinal shift, run from 118 to 1398 cm⁻¹, and number 81. The lowest one's kinetic energy is 66% O, 23% Li and 10% B, and the highest one's 71% B and 28% O. With the field that a long polar wave brings, the highest frequency in any direction is 1417 cm⁻¹."]}, "run_times": {"this_calculation": ["Our DFT code, r²SCAN+D3 DFPT Γ-point phonons, permittivity and Born charges with their ground state (28 atoms, 48 k-points, 48-point k-mesh for the density and further k-points of its own for the field's response): 84 s on 16 vCPUs (Intel Xeon)."]}}